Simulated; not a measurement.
{"formula": "(C8H14N2)Br2", "space_group": "P-1", "property": "orbital make-up of the electronic states", "method": {"name": "r²SCAN+rVV10, with Löwdin's projections of the states", "program": "our DFT code", "known_error": "In our tests on 61 crystals, our DFT code and VASP agreed within 0.05 eV on a centre and 1 point on a share nine times in ten, but another choice of orbitals often changes a share by 10 to 60% of itself, and typically moves a centre by 0.1 eV, or by 0.3 for an early metal's d and 0.7 for a metal's p."}, "notes": ["Our DFT code projects the states on free atoms' orbitals, made orthogonal by Löwdin's method, and our own script averages over energy, so counts and shares are approximate.", "A shell's centre is the mean energy of the middle 80% of its filled states, over all its element's atoms, and its marks are the means around their 10% and 90% points. Its count includes its share of the bonds, so a formally empty shell has one too.", "What a shell has below the lowest energy that is counted, as in the 2s bands of N, O and F, is left out, so its count can be short.", "Energies are from the valence-band top, and states are counted down to −12 eV. A shell may have gaps between its marks, so its centre is a mean and needn't be a level. Weight in a distant band can pull a mark far out, and the centre too.", "The shares of the highest filled and the lowest empty state are means over any states that are degenerate with them. Those within 0.3 eV can differ, since a flatter band nearby can outweigh that state.", "The rest of the states lies in shells that aren't named, such as most elements' outer s, or in no orbital, as between the atoms.", "These states are calculated without spin–orbit coupling, which would split Br 4p.", "The remaining notes are on the crystal's structure and ground state.", "In a crystal of molecules, the gap in r²SCAN+rVV10 was typically 35 to 45% narrower than by G₀W₀ in our tests."], "structure": {"cell": {"a": 4.304, "b": 5.945, "c": 10.347, "alpha": 101.61, "beta": 100.13, "gamma": 96.54}, "sites": [["C", "2i", 0.039, 0.2371, 0.0553], ["C", "2i", 0.1193, 0.9189, 0.8848], ["C", "2i", 0.1573, 0.1566, 0.9409], ["C", "2i", 0.2499, 0.8344, 0.7617], ["H", "2i", 0.0863, 0.0274, 0.3635], ["H", "2i", 0.0733, 0.4218, 0.1003], ["H", "2i", 0.1195, 0.791, 0.5518], ["H", "2i", 0.1688, 0.3175, 0.3798], ["H", "2i", 0.2824, 0.278, 0.8946], ["H", "2i", 0.3117, 0.6603, 0.7563], ["H", "2i", 0.4585, 0.9547, 0.7593], ["N", "2i", -0.0121, 0.1788, 0.3651], ["Br", "2i", 0.3658, 0.7027, 0.3707]], "relaxed_in": "r²SCAN+rVV10", "starting_structure": "a measured one from the Crystallography Open Database"}, "values": {"filled_shells": {"C 2p": {"electrons_per_atom": 2.9, "centre_eV": -4.68, "lower_mark_eV": -9.1, "upper_mark_eV": -1.0}, "H 1s": {"electrons_per_atom": 0.6, "centre_eV": -6.07, "lower_mark_eV": -9.5, "upper_mark_eV": -3.0}, "N 2p": {"electrons_per_atom": 3.9, "centre_eV": -7.68, "lower_mark_eV": -9.1, "upper_mark_eV": -4.5}, "Br 4p": {"electrons_per_atom": 5.7, "centre_eV": -0.57, "lower_mark_eV": -1.2, "upper_mark_eV": -0.1}}, "shares_within_0.3_eV_of_the_valence_band_top_percent": {"Br 4p": 89, "C 2p": 7, "N 2p": 2, "H 1s": 1, "the rest": 1}, "shares_within_0.3_eV_of_the_conduction_band_bottom_percent": {"C 2p": 84, "H 1s": 4, "N 2p": 3, "Br 4p": 1, "the rest": 8}, "shares_of_the_highest_filled_state_percent": {"Br 4p": 93, "C 2p": 4, "N 2p": 1, "H 1s": 1, "the rest": 1}, "shares_of_the_lowest_empty_state_percent": {"C 2p": 85, "H 1s": 3, "N 2p": 3, "Br 4p": 1, "the rest": 8}}, "ground_state": {"method": "r²SCAN+rVV10", "program": "our DFT code", "energy_above_hull_meV_per_atom": 109, "magnetic_order": "none"}, "notes_on_the_results": {"notes": ["The remaining notes are on the crystal's structure and ground state.", "Its volume ends 5% smaller than in the measured structure from which it began. The calculation leaves out thermal and zero-point expansion."]}, "run_times": {"this_property": ["Our DFT code, r²SCAN+rVV10 single point with density of states (26 atoms, 90 k-points, 780-point k-mesh for the density of states): 29 s on 16 vCPUs (AMD EPYC)."]}}